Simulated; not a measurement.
{"material": "amorphous Si₄₃H₃₆N₂₁ at 2.066 g/cm³", "family": "covalent amorphous films", "design": {"base": "Si", "second": "H", "second_percent": 36, "third": "N", "third_percent": 21, "fourth": null, "fourth_percent": 0, "packing": 88}, "nominal_atomic_percent": {"H": 36.0, "N": 21.0, "Si": 43.0}, "method": "One cell of this glass, which learned potentials quenched from the melt and DFT then relaxed. One cell's values scatter about the glass's. Springs hindered gas molecules from forming while it was hot, and where there is Si they also hinder any O from bonding to C or H. The density is an input. So fast a quench leaves far more dangling bonds than a real film has, and the composition may really crystallise or unmix. VASP then calculated the cells in r²SCAN+rVV10 at one k-point, without spin. A cell counts as relaxed if no force is over 0.15 eV/Å. A learned potential proposes how the ions follow a strain or a field, and directions in which it slides are pinned. That can leave one cell's modulus a fifth too high. The moduli are Voigt's averages, an upper bound. Neighbours are counted within 0.4 Å of the sum of their covalent radii but not across four-membered rings, and their means are over the atoms other than hydrogen. The mean bond length averages each kind of bond's median, and leaves out bonds to hydrogen. The formation energy is from the elements' crystals and molecules, whose runs had their own cutoff and k-meshes, with no correction. The electrons' responses are plain r²SCAN's. The spectrum is of independent electrons on a finer mesh, with the empty bands raised by HSE06's shift. The index is at 633 nm, from ε∞ in a finite field, with that spectrum's dispersion. A defect's absorption can pull a cell's index below √ε∞.", "check_against_measurements": {"summary": "Against measurements on deposited films, at their measured densities, this method's mean error, and its root-mean-square error in a change, were: Young's modulus 15% high and 31% (9 cases, and 4 with no value); index 31% high and 76% (10 cases, and 7 with no value); dielectric constant κ 4% low and 23% (13 cases, and 1 with no value). Over amorphous materials of all sorts, they were 1% high and 2% for 50 bond lengths, and 1% high and 13% for 53 coordination numbers. The index did no better than predicting no change. No formation energy or thermal conductivity was compared.", "properties": {"Young's modulus": {"bar": "missed, with an error in a change of 31%, against a bar of 22% and 143% for predicting no change", "least_change_taken_as_resolved": "37%"}, "dielectric constant κ": {"bar": "missed, with an error in a change of 23%, against a bar of 15% and 40% for predicting no change", "least_change_taken_as_resolved": "27%"}, "mean bond length": {"bar": "missed, with an error in a change of 2.7% among films, against a bar of 2% and 22% for predicting no change", "least_change_taken_as_resolved": "4%"}, "mean coordination number": {"bar": "missed, with an error in a change of 13% (15% among films), against a bar of 10% and 69% for predicting no change", "least_change_taken_as_resolved": "17%"}}, "failed": {"refractive index": "an error in a change of 76%, against a bar of 3.5% and 18% for predicting no change"}}, "atoms_in_the_cell": {"H": 48, "N": 28, "Si": 58}, "density_g_per_cm3": 2.066, "youngs_modulus_gpa": 86.654, "mean_coordination": 3.674, "mean_bond_length_angstrom": 1.979, "formation_energy_ev_per_atom": -0.31, "pressure_gpa": 0.365, "static_dielectric_constant": 7.348, "refractive_index": 2.416, "bulk_modulus_gpa": 53.493, "shear_modulus_gpa": 35.225, "electronic_dielectric_constant": 5.212, "hse06_gap_between_levels_at_gamma_ev": 2.738, "failures": [], "structure_from_the_learned_potential": {"cubic_cell_side_angstrom": 11.848, "positions_angstrom": {"H": [[7.218, 5.568, 3.519], [6.361, 2.697, 9.95], [8.308, 11.648, 5.309], [4.977, 5.876, 2.369], [9.334, 11.368, 0.316], [2.963, 9.173, 0.317], [9.154, 9.004, 11.14], [8.777, 1.467, 1.736], [11.494, 11.038, 3.95], [7.463, 10.646, 10.749], [4.725, 8.8, 6.015], [6.177, 11.54, 6.359], [7.087, 9.077, 1.437], [3.61, 2.832, 8.225], [3.146, 4.927, 8.651], [6.094, 5.182, 5.563], [9.812, 9.841, 2.787], [4.601, 4.003, 10.441], [5.296, 9.663, 0.379], [7.651, 8.019, 3.668], [8.774, 5.382, 6.596], [10.62, 10.139, 9.698], [0.888, 10.42, 8.943], [8.384, 2.001, 4.295], [1.244, 8.342, 8.317], [9.041, 7.036, 5.201], [11.384, 3.822, 7.98], [4.753, 5.472, 7.078], [0.902, 5.633, 6.526], [9.573, 0.465, 3.736], [5.727, 7.228, 4.848], [7.95, 0.935, 11.591], [8.117, 4.863, 1.555], [3.399, 7.768, 4.182], [8.852, 0.202, 9.85], [11.827, 6.503, 8.329], [5.877, 0.643, 10.748], [1.214, 5.107, 9.063], [7.652, 6.914, 1.187], [6.163, 5.497, 0.248], [10.34, 5.487, 1.734], [10.454, 7.619, 3.201], [2.959, 7.519, 6.929], [5.656, 2.83, 7.729], [1.589, 6.177, 0.406], [9.463, 6.483, 11.588], [2.175, 3.563, 6.641], [0.583, 7.55, 10.495]], "N": [[6.74, 8.144, 10.857], [10.199, 1.882, 11.307], [2.013, 0.741, 8.496], [0.716, 2.755, 10.2], [0.892, 10.688, 6.406], [4.888, 0.501, 8.235], [1.259, 0.183, 11.163], [10.919, 4.579, 10.565], [5.694, 9.387, 8.62], [11.08, 0.939, 8.756], [3.602, 1.648, 10.539], [8.37, 9.327, 8.647], [3.901, 11.712, 0.912], [6.935, 4.734, 8.378], [8.7, 2.557, 8.781], [10.628, 9.113, 5.287], [0.159, 3.513, 1.165], [9.324, 6.173, 8.98], [1.932, 1.441, 1.653], [3.739, 10.762, 10.199], [8.131, 4.356, 10.867], [4.829, 6.66, 9.337], [6.925, 7.091, 7.571], [2.829, 3.891, 0.375], [1.522, 10.857, 1.943], [11.148, 0.598, 1.736], [3.234, 10.135, 7.659], [7.165, 9.277, 5.968]], "Si": [[11.389, 3.164, 11.446], [8.521, 3.215, 5.162], [7.465, 3.547, 9.494], [11.027, 0.534, 3.482], [5.287, 8.207, 9.92], [2.907, 5.583, 0.026], [5.596, 10.367, 3.537], [0.806, 0.271, 1.008], [6.529, 8.423, 4.553], [7.047, 8.809, 7.634], [2.716, 7.704, 2.849], [1.837, 3.125, 1.581], [1.749, 10.974, 7.884], [7.038, 10.896, 5.338], [2.863, 0.114, 2.258], [3.724, 11.524, 4.349], [6.703, 4.5, 4.41], [5.784, 2.701, 1.177], [4.446, 6.883, 1.401], [6.566, 0.751, 0.201], [1.2, 9.515, 2.959], [9.45, 5.443, 10.549], [3.326, 8.88, 6.446], [0.766, 1.12, 9.673], [4.445, 1.715, 5.184], [5.874, 1.489, 7.129], [5.717, 5.938, 8.083], [0.075, 5.84, 5.308], [2.251, 2.672, 5.449], [0.156, 4.125, 9.286], [4.54, 10.69, 8.641], [1.954, 10.102, 5.103], [8.12, 5.86, 7.824], [3.115, 0.148, 11.214], [6.602, 7.85, 0.729], [3.334, 9.146, 10.732], [1.74, 7.856, 9.619], [7.196, 4.441, 0.48], [11.84, 1.933, 5.226], [7.939, 9.311, 10.353], [4.102, 3.025, 11.444], [5.01, 3.227, 3.403], [10.319, 7.445, 5.825], [10.14, 9.411, 8.504], [10.811, 9.029, 3.528], [1.351, 5.865, 3.353], [9.735, 0.855, 0.793], [10.575, 0.796, 7.013], [10.526, 7.184, 8.206], [10.747, 3.915, 4.566], [11.016, 10.337, 6.487], [3.214, 6.051, 9.602], [11.404, 4.652, 2.347], [5.417, 10.884, 1.212], [8.382, 1.887, 7.16], [2.714, 3.966, 3.562], [3.556, 1.502, 8.82], [9.674, 1.408, 9.691]]}}, "structure_relaxed_by_dft": {"cubic_cell_side_angstrom": 11.848, "positions_angstrom": {"H": [[7.205, 5.587, 3.519], [6.353, 2.703, 9.989], [8.327, 11.642, 5.301], [4.966, 5.84, 2.356], [9.329, 11.377, 0.32], [2.997, 9.117, 0.305], [9.158, 8.983, 11.15], [8.776, 1.506, 1.74], [11.574, 11.074, 3.955], [7.464, 10.646, 10.73], [4.725, 8.787, 6.028], [6.152, 11.563, 6.301], [7.078, 9.073, 1.448], [3.63, 2.853, 8.237], [3.101, 4.926, 8.663], [6.101, 5.163, 5.588], [9.81, 9.873, 2.798], [4.629, 4.013, 10.443], [5.307, 9.664, 0.386], [7.686, 8.015, 3.679], [8.788, 5.353, 6.603], [10.617, 10.146, 9.719], [0.891, 10.426, 8.949], [8.404, 2.023, 4.223], [1.237, 8.349, 8.301], [9.035, 7.024, 5.202], [11.347, 3.821, 7.962], [4.743, 5.453, 7.05], [0.925, 5.621, 6.543], [9.6, 0.458, 3.761], [5.724, 7.223, 4.859], [7.942, 0.931, 11.598], [8.11, 4.829, 1.581], [3.428, 7.754, 4.193], [8.852, 0.186, 9.86], [11.814, 6.501, 8.33], [5.866, 0.645, 10.735], [1.18, 5.124, 9.055], [7.654, 6.893, 1.195], [6.145, 5.499, 0.265], [10.324, 5.475, 1.694], [10.439, 7.629, 3.204], [2.969, 7.506, 6.958], [5.675, 2.836, 7.678], [1.59, 6.185, 0.441], [9.456, 6.503, 11.603], [2.189, 3.589, 6.649], [0.542, 7.597, 10.493]], "N": [[6.739, 8.137, 10.86], [10.199, 1.876, 11.305], [2.019, 0.747, 8.493], [0.695, 2.754, 10.183], [0.889, 10.676, 6.412], [4.895, 0.511, 8.239], [1.261, 0.195, 11.166], [10.903, 4.575, 10.56], [5.701, 9.384, 8.617], [11.078, 0.947, 8.739], [3.606, 1.652, 10.545], [8.383, 9.304, 8.646], [3.914, 11.71, 0.92], [6.926, 4.734, 8.391], [8.685, 2.555, 8.786], [10.622, 9.117, 5.292], [0.166, 3.518, 1.165], [9.316, 6.171, 8.987], [1.942, 1.435, 1.663], [3.741, 10.762, 10.2], [8.121, 4.366, 10.879], [4.814, 6.661, 9.309], [6.928, 7.08, 7.563], [2.821, 3.89, 0.366], [1.53, 10.851, 1.948], [11.151, 0.602, 1.739], [3.243, 10.145, 7.656], [7.159, 9.283, 5.966]], "Si": [[11.385, 3.167, 11.44], [8.536, 3.217, 5.121], [7.454, 3.55, 9.508], [11.051, 0.539, 3.487], [5.297, 8.199, 9.906], [2.897, 5.594, 0.027], [5.603, 10.338, 3.525], [0.809, 0.265, 1.011], [6.546, 8.405, 4.551], [7.058, 8.801, 7.63], [2.746, 7.702, 2.858], [1.839, 3.122, 1.582], [1.753, 10.978, 7.886], [7.048, 10.894, 5.315], [2.873, 0.109, 2.263], [3.718, 11.491, 4.357], [6.709, 4.509, 4.413], [5.783, 2.693, 1.178], [4.447, 6.872, 1.4], [6.555, 0.751, 0.191], [1.21, 9.503, 2.963], [9.444, 5.458, 10.565], [3.329, 8.865, 6.468], [0.763, 1.116, 9.664], [4.436, 1.687, 5.179], [5.887, 1.477, 7.112], [5.705, 5.93, 8.059], [0.078, 5.85, 5.342], [2.257, 2.69, 5.46], [0.133, 4.129, 9.269], [4.548, 10.697, 8.64], [1.95, 10.076, 5.121], [8.121, 5.844, 7.824], [3.122, 0.147, 11.222], [6.613, 7.836, 0.735], [3.333, 9.139, 10.708], [1.712, 7.861, 9.611], [7.186, 4.447, 0.492], [0.005, 1.956, 5.223], [7.947, 9.302, 10.357], [4.108, 3.035, 11.438], [5.004, 3.222, 3.414], [10.299, 7.456, 5.846], [10.153, 9.419, 8.515], [10.806, 9.04, 3.527], [1.347, 5.881, 3.374], [9.731, 0.866, 0.803], [10.557, 0.812, 6.993], [10.517, 7.188, 8.226], [10.755, 3.941, 4.556], [11.003, 10.356, 6.487], [3.196, 6.06, 9.604], [11.403, 4.678, 2.336], [5.433, 10.882, 1.21], [8.379, 1.917, 7.143], [2.7, 3.971, 3.564], [3.559, 1.515, 8.823], [9.669, 1.398, 9.688]]}}, "run_times": ["melt and quenches on learned NEPs in LAMMPS, and an anneal on PET-MAD-S 1.6, 6 runs (133 to 134 atoms): 3,921 to 7,629 s each on 4 vCPUs (AMD EPYC, Intel Xeon).", "r²SCAN+rVV10 relaxation in VASP, 6 runs (133 to 134 atoms): 614 to 2,273 s each on 16 vCPUs (AMD EPYC).", "r²SCAN response to a field in VASP, 4 runs (133 to 134 atoms): 770 to 3,996 s each on 16 vCPUs (AMD EPYC, Intel Xeon).", "r²SCAN+rVV10 force constants in VASP, 4 runs (133 to 134 atoms): 616 to 1,316 s each on 16 vCPUs (AMD EPYC, Intel Xeon).", "r²SCAN+rVV10 elastic constants in VASP, 6 runs (133 to 134 atoms): 1,033 to 2,643 s each on 16 vCPUs (AMD EPYC, Intel Xeon).", "HSE06 levels in VASP, 4 runs (133 to 134 atoms): 128 to 177 s each on 16 vCPUs (AMD EPYC, Intel Xeon).", "r²SCAN optical spectrum in VASP, 4 runs (133 to 134 atoms): 441 to 820 s each on 16 vCPUs (AMD EPYC, Intel Xeon)."]}